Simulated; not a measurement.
{"formula": "CdAl4As4Se", "space_group": "R3m", "property": "dielectric response", "method": {"name": "r²SCAN perturbation theory, at 0 K", "program": "dft", "known_error": "In our tests against measurements, in r²SCAN, electronic permittivities of main-group and closed-shell compounds were typically 4% too high (65 crystals), and static ones under 20 were 4% off (85, mostly measured at room temperature)."}, "notes": ["The indices and the reflectance, at normal incidence, hold well below the gap and above the vibrations, and the polarisability is by Clausius and Mossotti's relation. A single permittivity is a mean over directions, and the single index and the reflectance follow from the mean electronic permittivity. The principal indices are listed lowest first, and the birefringence is their spread.", "Tensors have x along a and y in the plane of a and b, and a Born tensor is that of the atom at its site's listed position, with a row for each direction of the field. An element's sites are numbered in the structure's order.", "The listed frequencies are harmonic, at Γ and transverse, with each degenerate set given once. Stability away from Γ wasn't calculated.", "The static permittivity is for a cell that keeps its shape, so it leaves out any part from a piezoelectric strain.", "The remaining notes are on the crystal's structure and ground state.", "The gap in r²SCAN is typically 20 to 30% too narrow, by our tests."], "caution": "Some of these results are doubtful; see the notes after them.", "structure": {"cell": {"a": 4.05, "c": 50.354}, "sites": [["Cd", "3a", 0, 0, 0], ["Al", "3a", 0, 0, 0.1964], ["Al", "3a", 0, 0, 0.4], ["Al", "3a", 0, 0, 0.5944], ["Al", "3a", 0, 0, 0.7982], ["As", "3a", 0, 0, 0.0512], ["As", "3a", 0, 0, 0.2455], ["As", "3a", 0, 0, 0.4491], ["As", "3a", 0, 0, 0.8473], ["Se", "3a", 0, 0, 0.642]], "relaxed_in": "r²SCAN", "starting_structure": "a calculated one, made by putting other elements into a structure from the Materials Project or the Crystallography Open Database and relaxing it with the learned potential PET-OMat"}, "values": {"static_permittivity": 10.3, "electronic_permittivity": 7.94, "ionic_permittivity": 2.38, "refractive_index": 2.82, "principal_refractive_indices": [2.8, 2.8, 2.85], "birefringence": 0.049, "reflectance_below_the_gap": 0.227, "electronic_polarisability_Å3_per_formula_unit": 39.7, "static_permittivity_tensor": [[10.2, 0, 0], [0, 10.2, 0], [0, 0, 10.5]], "electronic_permittivity_tensor": [[7.84, 0, 0], [0, 7.84, 0], [0, 0, 8.12]], "born_charges_e": [{"site": "Cd", "mean": 2.09, "tensor": [[1.96, 0, 0], [0, 1.96, 0], [0, 0, 2.37]]}, {"site": "Al1", "mean": 2.16, "tensor": [[2.18, 0, 0], [0, 2.18, 0], [0, 0, 2.13]]}, {"site": "Al2", "mean": 2.12, "tensor": [[2.21, 0, 0], [0, 2.21, 0], [0, 0, 1.93]]}, {"site": "Al3", "mean": 2.41, "tensor": [[2.25, 0, 0], [0, 2.25, 0], [0, 0, 2.72]]}, {"site": "Al4", "mean": 2.18, "tensor": [[2.2, 0, 0], [0, 2.2, 0], [0, 0, 2.13]]}, {"site": "As1", "mean": -2.04, "tensor": [[-2.24, 0, 0], [0, -2.24, 0], [0, 0, -1.64]]}, {"site": "As2", "mean": -2.19, "tensor": [[-2.24, 0, 0], [0, -2.24, 0], [0, 0, -2.09]]}, {"site": "As3", "mean": -2.18, "tensor": [[-2.21, 0, 0], [0, -2.21, 0], [0, 0, -2.1]]}, {"site": "As4", "mean": -2.17, "tensor": [[-2.19, 0, 0], [0, -2.19, 0], [0, 0, -2.14]]}, {"site": "Se", "mean": -2.38, "tensor": [[-1.91, 0, 0], [0, -1.91, 0], [0, 0, -3.32]]}], "infrared_active_frequencies_cm-1": [37, 49, 66, 77, 105, 116, 162, 182, 198, 224, 342, 345, 348, 352, 353, 366, 375, 392], "permittivity_that_each_adds": [0.1, 0.0, 0.01, 0.0, 0.03, 0.01, 0.37, 0.09, 0.0, 0.11, 0.0, 0.0, 0.02, 1.07, 0.48, 0.05, 0.01, 0.02], "other_optical_frequencies_cm-1": [], "highest_polar_longitudinal_frequency_cm-1": 398}, "ground_state": {"method": "r²SCAN", "program": "dft", "energy_above_hull_meV_per_atom": 11, "magnetic_order": "none"}, "notes_on_the_results": {"notes": ["The k-mesh may be coarse for the vibrations. It wasn't refined further, since a small error in their forces would change the static permittivity by under 4%.", "Of the 2.38 that the ions add to the mean permittivity, 1.07 comes from the vibration at 352 cm⁻¹ (kinetic energy 74% Al and 26% As), 0.48 from that at 353 cm⁻¹ (79% Al and 20% As) and 0.37 from that at 162 cm⁻¹ (65% Se and 34% Cd). The polar vibrations' mean frequency, weighted by what each adds and taken over inverse squares, is 244 cm⁻¹. That leaves out those under 66 cm⁻¹, which together add only 0.10.", "The lowest optical vibration's kinetic energy is 43% Cd, 26% As and 21% Se, and the highest one's 82% Al."]}, "run_times": {"this_property": ["r²SCAN DFPT Γ-point phonons, permittivity and Born charges with their ground state (10 atoms, 100 k-points, 675-point k-mesh for the density and further k-points of its own for the field's response): 54 s on 16 vCPUs (AMD EPYC)."]}}